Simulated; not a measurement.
{"formula": "TiAl2", "space_group": "I4_1/amd", "property": "pair of antisites", "of": {"defect": "Al and Ti on each other's sites", "charge": 0}, "method": {"name": "r²SCAN supercell, relaxed in a fixed cell", "program": "dft", "known_error": "It wasn't checked against measurement; in our tests larger cells changed it by up to 0.52 eV, and may change it by more where the two atoms aren't neighbours or leave their sites."}, "notes": ["Two nearby atoms of unlike elements, from among Al and Ti, were exchanged in a supercell of 108 atoms that repeats every 11.8 Å, and all atoms were relaxed in the fixed cell.", "An element's sites are numbered in the order in which the structure lists them."], "values": {"energy_to_exchange_two_nearby_atoms_eV": 1.73}, "structure": {"origin_choice": 2, "cell": {"a": 3.95, "c": 24.167}, "sites": [["Ti", "8e", 0, 0.25, 0.2971], ["Al", "8e", 0, 0.25, 0.125], ["Al", "8e", 0, 0.25, 0.7887]], "relaxed_in": "r²SCAN", "starting_structure": "a calculated one from the Materials Project"}, "ground_state": {"method": "r²SCAN", "program": "dft", "energy_above_hull_meV_per_atom": 0, "magnetic_order": "none"}, "notes_on_the_results": {"notes": ["The cheapest pair is Al1–Ti (2.73 Å), whose exchange takes 1.73 eV.", "The mean distance to the atoms that were nearest to each site goes from 2.80 to 2.81 Å with Ti on Al1's site (9 Al and 3 Ti, which end at 2.72 to 2.91 Å) and from 2.82 to 2.80 Å with Al on Ti's site (3 Ti and 9 Al).", "A learned potential (PET-OMat) gave DFT its first guesses, and found no other low minimum by pushing the atoms around this pair, leaving aside any in which it goes back. DFT also relaxed that pair again after a random shake of the nearby atoms, which breaks any symmetry. That gave no clearly cheaper swap. Other minima may still be lower. Also relaxed: another Al1–Ti (2.73 Å), 0.30 eV higher; Al2–Ti (2.80 Å), 0.64 eV higher; Al2–Ti (2.86 Å), 0.68 eV higher. Part of that comparison is only on the relaxation's coarser k-points."]}, "run_times": {"this_property": ["The learned potential PET-OMat, relaxations of a supercell with an antisite pair, 2 runs (108 atoms): 32 s (1 defect position) and 41 s (3 defect positions) on 16 vCPUs (AMD EPYC).", "r²SCAN relaxation in a fixed cell (108 atoms, 16 k-points, 4 steps): 74 s on 16 vCPUs (Intel Xeon 6975P-C).", "r²SCAN relaxation in a fixed cell, 3 runs (108 atoms, 16 k-points, 4 steps): 5 to 6 s each on one H100 GPU, summing to 16 s.", "r²SCAN single point, 5 runs (108 atoms): from 3.5 min to 6.7 min (both of those: 16 k-points, spin-polarised) on 16 vCPUs (Intel Xeon), summing to 24 min.", "r²SCAN single point, 2 runs (108 atoms, 16 k-points, spin-polarised): 7 to 10 s each on one H100 GPU.", "r²SCAN single point, 2 runs (12 atoms): 5 s (144 k-points) and 20 s (1,125 k-points) on 4 vCPUs.", "r²SCAN relaxation in a fixed cell, 3 runs (108 atoms, 16 k-points): from 74 s (4 steps) to 4.2 min (5 steps) on 16 vCPUs (Intel Xeon), summing to 9.4 min.", "r²SCAN single point, 5 runs (108 atoms): from 4.2 min (16 k-points, spin-polarised) to 7.7 min (5×5×5 k-mesh) on 16 vCPUs (Intel Xeon), summing to 28 min.", "Together these used 17 vCPU-hours and 34 s of an H100.", "Its runs, timed or not, include those on the perfect crystal."]}}